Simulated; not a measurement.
{"formula": "SeO2", "space_group": "Pmc2_1", "property": "refractive index and optical absorption", "method": {"name": "r²SCAN+rVV10 by independent particles, moved to HSE06's gap, without excitons, local fields, phonons or spin–orbit coupling", "program": "dft", "known_error": "In our tests on 54 crystals with direct gaps over 1.2 eV, it missed the refractive index measured below the gap by 3% on average, while Abbe numbers were about a quarter too high, and absorption near the edge was often only half the measured."}, "notes": ["Local fields would lower the index and the absorption most for light polarised perpendicular to its chains.", "Coordinates of k are in the reciprocal axes of the conventional cell.", "The remaining notes are on the crystal's structure and ground state.", "The gap in r²SCAN+rVV10 is typically 20 to 30% too narrow, by our tests."], "caution": "The crystal's structure or ground state is in some doubt; see the notes after the results.", "values": {"refractive_index_at_long_wavelengths": 2.01, "electronic_permittivity": 4.05, "refractive_index_at_589_nm": 2.06, "refractive_index_at_589_nm_by_polarisation": {"along a": 2.14, "along b": 2.11, "along c": 1.93}, "birefringence_at_long_wavelengths": 0.187, "birefringence_at_589_nm": 0.208, "abbe_number": 29, "onset_of_direct_absorption_at_1_per_μm_eV": 5.45, "onset_above_band_gap_eV": 0.33, "onset_of_direct_absorption_at_10_per_μm_eV": 5.54, "direct_absorption_at_589_nm_per_μm": 0, "efficiency_of_an_ideal_solar_cell_0.5_μm_thick_by_direct_absorption_percent": 0.0}, "measured": ["Measured on SeO2 (P42/mbc): refractive index 1.76 (at 589 nm).", "Measured on SeO2 (P42/mbc): refractive index 1.76 (at 589 nm, in the basal plane).", "Measured on SeO2 (P42/mbc): size of the birefringence 0.03 (at 589 nm)."], "structure": {"cell": {"a": 5.081, "b": 4.497, "c": 14.603}, "sites": [["Se", "2a", 0, 0.0251, 0], ["Se", "2a", 0, 0.4576, 0.2522], ["Se", "2b", 0.5, 0.1651, 0.6892], ["Se", "2b", 0.5, 0.4122, 0.9418], ["O", "2a", 0, 0.1024, 0.2322], ["O", "2a", 0, 0.3265, 0.474], ["O", "2b", 0.5, 0.0255, 0.5863], ["O", "2b", 0.5, 0.4429, 0.3397], ["O", "4c", 0.2489, 0.4408, 0.669], ["O", "4c", 0.2501, 0.1365, 0.9195]], "relaxed_in": "r²SCAN+rVV10", "starting_structure": "a calculated one from the Materials Project"}, "ground_state": {"method": "r²SCAN+rVV10", "program": "dft", "energy_above_hull_meV_per_atom": 5, "magnetic_order": "none"}, "notes_on_the_results": {"notes": ["Every transition is moved up by 1.04 eV, which makes the least direct gap 5.28 eV, as in HSE06. The band gap in HSE06 is 5.12 eV, and without phonons nothing is absorbed between the two.", "The transition across r²SCAN+rVV10's least direct gap, at a point near k = (0, 0.05, 0), is weak: its Kane energy 2|p|²/m is 0.02 eV, as a mean over polarisations (0.00 along a, 0.03 along b and 0.02 along c). The first transition at that point whose mean Kane energy is 1 eV or more lies 0.54 eV higher.", "The polarisations' onsets lie close together: their spread, from where one reaches 1 per μm to where all do, is 0.03 eV.", "Up to 12 eV, the mean ε₂, smoothed, has peaks of 6.0 at 5.9 eV and 6.4 at 7.7 eV.", "The onsets share the error of HSE06's gap. In our tests on crystals other than halides to which it gave 4 to 6 eV, HSE06 missed 14 measured band gaps by 0.4 eV on average, nearly always too narrow, and 28 edges of absorption by as much, either way.", "The remaining notes are on the crystal's structure and ground state.", "The crystal lies 5 meV per atom above another structure of this formula, a measured one (COD 9008418) in space group P4_2/mbc."]}, "run_times": {"this_property": ["HSE06 single point with band energies (24 atoms, 18 k-points, bands at 6 k-points): 2.0 min on 16 vCPUs (AMD EPYC).", "r²SCAN+rVV10 single point with independent-particle optics, 2 runs (24 atoms, 60 k-points): 35 s (1 k-point for the optics, 42 empty bands) and 8.3 min (72 empty bands) on 4 vCPUs (AMD EPYC).", "Together these used 68 vCPU-minutes."]}}